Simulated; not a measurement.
{"formula": "Sr3SnN", "space_group": "Pm-3m", "property": "electric field gradients and quadrupole couplings", "method": {"name": "r²SCAN+rVV10", "program": "dft", "known_error": "In our tests on 74 crystals, none a known magnet or with a U, 83 quadrupole couplings lay typically 10% from the measured ones, but small ones can be far off, and in four salts with nearly degenerate d orbitals Fe's Mössbauer splittings were mostly 1.6 to 3 times too large."}, "notes": ["The gradients are for atoms at rest. Vzz is the tensor's principal value of largest size. A coupling is the size of eQVzz/h, for the isotope's tabulated quadrupole moment Q (Stone, IAEA, INDC(NDS)-0833, 2021).", "Spin–orbit coupling is left out, which can move the gradients at and beside Sn. In our tests it moved some heavy elements' by next to nothing, and Bi's in Bi₂Se₃ by over half.", "The gradients are those of the magnetic state, whose order, uneven filling of the orbitals or slight distortion can give a site a gradient or an asymmetry that the structure's symmetry forbids. Where it makes a site's atoms differ, the largest is given. An NQR line leaves out the hyperfine field of that order, which would split it."], "caution": "The crystal's structure or ground state is in some doubt; see the notes after the results.", "structure": {"cell": {"a": 5.212}, "sites": [["Sr", "3c", 0, 0.5, 0.5], ["Sn", "1a", 0, 0, 0], ["N", "1b", 0.5, 0.5, 0.5]], "relaxed_in": "r²SCAN+rVV10", "starting_structure": "a calculated one, made by putting other elements into a structure from the Materials Project or the Crystallography Open Database and relaxing it with the learned potential PET-OMat"}, "values": {"sites": {"Sr": {"Vzz_1e21_V_per_m2": -17.3, "asymmetry": 0.0, "Vzz_axis": "along ⟨100⟩ (towards a neighbouring N)", "isotope": "87Sr", "quadrupole_coupling_size_MHz": 128, "highest_NQR_line_MHz": 21.3}, "Sn": {"Vzz_1e21_V_per_m2": 0.0}, "N": {"Vzz_1e21_V_per_m2": 0.0}}}, "ground_state": {"method": "r²SCAN+rVV10", "program": "dft", "energy_above_hull_meV_per_atom": 10, "magnetic_order": "ferromagnetic", "kind_of_order_is_decided_in_this_method": false}, "notes_on_the_results": {"notes": ["Among the atoms of Sr, Vzz lies along 3 different directions.", "The remaining notes are on the crystal's structure and ground state.", "The magnetic order is undecided, since the lowest states are too close to rank with confidence. DFT often gives a metal weak moments that the real one lacks, so this one's may not be real.", "The moments vanish in a run with spin–orbit coupling, so the magnetic order that is given may exist only without it."]}, "run_times": {"this_property": ["r²SCAN+rVV10 single point with electric field gradients (5 atoms, 2,916 k-points, spin-polarised): 17 s on 16 vCPUs (AMD EPYC).", "r²SCAN+rVV10 single point with electric field gradients (5 atoms, 1,372 k-points, spin-polarised): 31 s on 4 vCPUs (AMD EPYC).", "Together these used 6.6 vCPU-minutes."]}}